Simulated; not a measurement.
{"series": "Exchange of hydroxide, oxide or water for H₄SiO₄, to give Ta(V) with 1 × silicate, at a net charge of q", "what_changes": "the net charge q, by protons", "about": "These values are gathered from the members' own records, and the series may have further members that aren't given here. A pair of members is compared in the methods that have both. The methods disagree on it if two put it in opposite orders, each by more than any stated margin, and it's otherwise too close to tell if one is within that margin. Signs are counted likewise. A percentage is null where the mean size is within the margin. Agreement between methods doesn't show that they're right.", "quantities": [{"quantity": "log₁₀ K of exchange, with 12 outer waters", "methods_and_checks": ["Single points in def2-TZVPD and SMD water, with any CCSD(T) in a local approximation (DLPNO) and near its basis limit, on B3LYP-D4's structures and vibrations of the lowest forms that a learned potential proposed, at 25 °C. Any CCSD(T) has ωB97M-V's outer waters. All methods share their arrangements, which scatter by about 6 kJ/mol a solute, so small differences between members may be chance. We found too few measured constants of this sort to check it. As a rough guide, this is the check of our binding constants. Against 553 binding constants that were measured, or follow from measured constants, ωB97M-V's values with 12 outer waters were 2.5 powers of ten off on average (50% of their mean size), with a mean error of +1.8.", "The local approximation can err more for a metal's oxo ions than for other species. On seven such reactions it was within 0.04 eV of canonical CCSD(T) for four, and off by 1.0, 2.2 and 2.3 powers of ten for the rest, the last being for HMnO₄'s pKa with no outer waters, which it puts at −2.0 against the canonical −4.3 (about 50% off)."], "members": [{"member": "q = 0", "note": "[TaO(OH)₃(H₂O)₂] + H₄SiO₄ ⇌ [Ta(H₃SiO₄)(OH)₄(H₂O)] + H₂O.", "ωB97M-V": 4.1, "PBE0-D3(BJ)": 3.6, "r²SCAN-D4": 2.9}, {"member": "q = −1", "note": "[TaO(OH)₄(H₂O)]⁻ + H₄SiO₄ ⇌ [TaO(H₃SiO₄)(OH)₃(H₂O)]⁻ + H₂O.", "ωB97M-V": 3.9, "PBE0-D3(BJ)": 4.1, "r²SCAN-D4": 3.2, "CCSD(T)": 4.2}]}, {"quantity": "log₁₀ K of exchange, with no outer waters", "methods_and_checks": ["Single points in def2-TZVPD and SMD water, with any CCSD(T) in a local approximation (DLPNO) and near its basis limit, on B3LYP-D4's structures and vibrations of the lowest forms that a learned potential proposed, at 25 °C. Each species' form was chosen by ωB97M-V, allowing for outer waters, and so needn't be its lowest without them, or in another method. We found too few measured constants of this sort to check it. As a rough guide, this is the check of our binding constants. Against 553 binding constants that were measured, or follow from measured constants, ωB97M-V's values with no outer waters were 9.3 powers of ten off on average (185% of their mean size), with a mean error of +9.3.", "The local approximation can err more for a metal's oxo ions than for other species. On seven such reactions it was within 0.04 eV of canonical CCSD(T) for four, and off by 1.0, 2.2 and 2.3 powers of ten for the rest, the last being for HMnO₄'s pKa with no outer waters, which it puts at −2.0 against the canonical −4.3 (about 50% off)."], "members": [{"member": "q = 0", "note": "[TaO(OH)₃(H₂O)₂] + H₄SiO₄ ⇌ [Ta(H₃SiO₄)(OH)₄(H₂O)] + H₂O.", "ωB97M-V": 5.0, "PBE0-D3(BJ)": 5.0, "r²SCAN-D4": 5.0, "LC-ωPBE-D3(BJ)": 5.5}, {"member": "q = −1", "note": "[TaO(OH)₄(H₂O)]⁻ + H₄SiO₄ ⇌ [TaO(H₃SiO₄)(OH)₃(H₂O)]⁻ + H₂O.", "ωB97M-V": 4.6, "PBE0-D3(BJ)": 5.1, "r²SCAN-D4": 5.0, "LC-ωPBE-D3(BJ)": 4.9, "CCSD(T)": 5.0}]}, {"quantity": "the product's shortest bond from the centre to that ligand, in Å", "methods_and_checks": ["B3LYP-D4 in C-PCM water, with no outer waters. Each species' form was chosen by ωB97M-V, allowing for outer waters, and so needn't be its lowest without them, or in another method."], "members": [{"member": "q = 0", "note": "In [Ta(H₃SiO₄)(OH)₄(H₂O)].", "B3LYP-D4": 1.986}, {"member": "q = −1", "note": "In [TaO(H₃SiO₄)(OH)₃(H₂O)]⁻.", "B3LYP-D4": 2.032}]}]}